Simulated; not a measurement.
{"material": "amorphous Hf₇₅Si₂₅ oxynitride with 45% N", "family": "amorphous high-κ oxides", "design": {"base": "Hf", "second": "Si", "second_percent": 25, "third": null, "third_percent": 0, "fourth": null, "fourth_percent": 0, "nitrogen": 45}, "nominal_atomic_percent": {"Hf": 28.49, "N": 27.91, "O": 34.11, "Si": 9.5}, "method": "One cell of this glass, which learned potentials quenched from the melt and DFT then relaxed. One cell's values scatter about the glass's. Springs kept the hot anions from pairing. So fast a quench leaves more disorder than a real glass has, and the composition may really crystallise or unmix. VASP then calculated the cells in r²SCAN+rVV10 at one k-point, without spin. A cell counts as relaxed if no force is over 0.15 eV/Å. A learned potential proposes how the ions follow a strain or a field, and directions in which it slides are pinned. That can leave one cell's modulus a fifth too high. The moduli are Voigt's averages, an upper bound. Neighbours are counted within 1.32 times the cation's usual distance to its three nearest anions, and their means are over the cations. The mean bond length averages each kind of bond's median. The formation energy is from the elements' crystals and molecules, whose runs had their own cutoff and k-meshes, with no correction. The electrons' responses are plain r²SCAN's. The spectrum is of independent electrons on a finer mesh, with the empty bands raised by HSE06's shift. Tauc's line is fitted where α is 30,000 to 200,000 per cm, and no gap is given where it ends well below the cells' lowest transitions. The index is at 633 nm, from ε∞ in a finite field, with that spectrum's dispersion.", "check_against_measurements": {"summary": "Against measurements on dense films and bulk glasses of oxides and oxynitrides, this method's mean error, and its root-mean-square error in a change, were: density 1% low and 5% (45 cases); Young's modulus 18% low and 21% (29 cases); index 1% high and 3% (34 cases); dielectric constant κ 3% low and 37% (76 cases); Tauc gap 13% low and 23% (31 cases, and 1 with no value). Over amorphous materials of all sorts, they were 1% high and 2% for 50 bond lengths, and 1% high and 13% for 53 coordination numbers. No formation energy or thermal conductivity was compared.", "properties": {"density": {"bar": "met", "least_change_taken_as_resolved": "12%"}, "Young's modulus": {"bar": "missed, with an error in a change of 21% (23% among films), against a bar of 11% and 64% for predicting no change", "least_change_taken_as_resolved": "26%"}, "refractive index": {"bar": "missed, with an error in a change of 4.1% among films, against a bar of 3.5% and 19% for predicting no change", "least_change_taken_as_resolved": "7%"}, "dielectric constant κ": {"bar": "missed, with an error in a change of 37% (45% among films), against a bar of 15% and 90% for predicting no change", "least_change_taken_as_resolved": "57%"}, "Tauc gap": {"bar": "missed, with an error in a change of 23%, against a bar of 9% and 39% for predicting no change", "least_change_taken_as_resolved": "26%"}, "mean bond length": {"bar": "missed, with an error in a change of 2.7% among films, against a bar of 2% and 22% for predicting no change", "least_change_taken_as_resolved": "4%"}, "mean coordination number": {"bar": "missed, with an error in a change of 13% (15% among films), against a bar of 10% and 69% for predicting no change", "least_change_taken_as_resolved": "17%"}}}, "atoms_in_the_cell": {"Hf": 28, "N": 28, "O": 34, "Si": 10}, "density_g_per_cm3": 8.29, "youngs_modulus_gpa": 143.512, "mean_coordination": 5.421, "mean_bond_length_angstrom": 2.044, "formation_energy_ev_per_atom": -2.573, "bulk_modulus_gpa": 134.135, "shear_modulus_gpa": 54.291, "failures": [], "structure_from_the_learned_potential": {"cubic_cell_side_angstrom": 10.752, "positions_angstrom": {"Hf": [[6.196, 7.407, 6.771], [5.933, 8.215, 0.848], [3.127, 9.452, 7.206], [4.034, 9.028, 3.46], [2.15, 1.409, 1.767], [10.439, 1.277, 4.325], [7.29, 7.452, 3.493], [10.3, 7.065, 6.96], [6.94, 10.746, 3.707], [5.173, 4.11, 8.878], [7.817, 4.82, 7.47], [7.822, 2.074, 9.503], [0.418, 1.208, 10.104], [8.257, 2.321, 1.91], [0.022, 3.013, 7.361], [2.799, 9.585, 0.38], [10.564, 4.242, 10.643], [4.913, 1.63, 0.176], [3.473, 1.737, 8.206], [8.406, 8.897, 8.823], [4.255, 7.123, 9.312], [9.608, 5.981, 2.331], [6.886, 4.852, 0.701], [2.152, 4.248, 3.434], [4.834, 4.396, 5.743], [3.373, 1.145, 4.537], [1.988, 7.156, 5.063], [9.834, 10.025, 1.678]], "N": [[5.156, 10.271, 0.172], [1.503, 2.113, 3.64], [3.057, 10.461, 2.507], [9.758, 4.999, 6.465], [0.829, 10.657, 0.894], [7.431, 4.24, 9.347], [5.857, 5.487, 7.354], [0.257, 5.01, 3.71], [7.293, 6.702, 1.539], [6.218, 8.313, 9.421], [3.968, 7.677, 0.885], [4.274, 2.979, 4.33], [10.709, 1.169, 6.32], [4.211, 3.276, 7.185], [8.194, 9.043, 4.651], [1.37, 7.892, 0.578], [1.568, 6.707, 7.044], [3.975, 2.366, 1.858], [9.421, 9.415, 6.995], [8.979, 4.196, 1.334], [9.163, 2.985, 4.577], [8.796, 0.579, 2.864], [6.772, 2.495, 0.552], [7.714, 0.746, 5.563], [3.071, 8.847, 5.254], [9.484, 8.062, 2.625], [10.751, 7.682, 5.114], [6.114, 8.999, 2.749]], "O": [[5.317, 5.619, 10.36], [6.838, 3.618, 5.774], [9.355, 8.829, 0.025], [6.508, 1.949, 3.134], [9.977, 0.174, 8.845], [5.92, 6.928, 4.874], [10.177, 6.24, 0.33], [4.377, 7.791, 7.38], [0.017, 10.042, 3.782], [6.886, 9.318, 7.04], [2.799, 0.775, 10.365], [3.14, 5.38, 4.796], [4.997, 10.726, 4.435], [9.905, 2.874, 9.327], [0.719, 4.933, 8.978], [8.504, 5.687, 4.073], [3.788, 3.006, 9.873], [0.933, 2.805, 0.656], [8.508, 2.678, 7.308], [3.034, 0.726, 6.429], [5.824, 2.028, 8.951], [9.168, 1.236, 0.347], [3.038, 8.729, 9.278], [1.643, 4.024, 6.808], [1.25, 9.818, 7.625], [2.569, 7.495, 3.046], [1.438, 1.969, 8.486], [7.318, 10.671, 9.222], [2.266, 5.332, 1.679], [10.35, 7.769, 8.937], [5.861, 4.359, 2.419], [8.157, 6.98, 7.63], [3.29, 5.439, 8.687], [4.64, 10.577, 8.218]], "Si": [[1.879, 5.274, 7.848], [9.668, 4.659, 4.775], [2.494, 6.949, 1.494], [10.646, 7.713, 10.539], [10.624, 10.574, 7.358], [5.757, 10.017, 9.334], [9.876, 8.699, 4.154], [5.19, 2.964, 2.886], [7.966, 2.413, 5.739], [8.07, 9.93, 6.111]]}}, "structure_relaxed_by_dft": {"cubic_cell_side_angstrom": 10.757, "positions_angstrom": {"Hf": [[6.192, 7.424, 6.79], [5.955, 8.174, 0.829], [3.112, 9.449, 7.213], [4.056, 9.022, 3.443], [2.15, 1.413, 1.774], [10.461, 1.279, 4.33], [7.322, 7.459, 3.493], [10.301, 7.077, 6.97], [6.939, 10.744, 3.698], [5.161, 4.115, 8.887], [7.812, 4.836, 7.482], [7.833, 2.054, 9.503], [0.415, 1.213, 10.099], [8.263, 2.327, 1.914], [0.009, 3.029, 7.381], [2.803, 9.596, 0.383], [10.582, 4.243, 10.651], [4.91, 1.632, 0.168], [3.47, 1.729, 8.216], [8.41, 8.913, 8.827], [4.225, 7.125, 9.315], [9.656, 5.981, 2.339], [6.897, 4.859, 0.694], [2.177, 4.239, 3.436], [4.846, 4.4, 5.75], [3.388, 1.129, 4.557], [1.994, 7.154, 5.059], [9.837, 10.047, 1.669]], "N": [[5.155, 10.262, 0.167], [1.528, 2.106, 3.652], [3.068, 10.462, 2.504], [9.763, 5.01, 6.473], [0.842, 10.664, 0.885], [7.416, 4.22, 9.347], [5.852, 5.495, 7.356], [0.281, 4.997, 3.727], [7.32, 6.7, 1.539], [6.215, 8.304, 9.394], [3.961, 7.688, 0.905], [4.278, 2.968, 4.335], [10.712, 1.178, 6.328], [4.217, 3.277, 7.197], [8.212, 9.057, 4.651], [1.357, 7.906, 0.582], [1.57, 6.73, 7.049], [3.969, 2.395, 1.847], [9.432, 9.413, 6.994], [9.005, 4.203, 1.331], [9.182, 2.987, 4.598], [8.809, 0.592, 2.879], [6.78, 2.497, 0.549], [7.71, 0.753, 5.574], [3.088, 8.847, 5.255], [9.492, 8.065, 2.621], [0.004, 7.691, 5.12], [6.142, 9.001, 2.72]], "O": [[5.333, 5.665, 10.369], [6.845, 3.624, 5.77], [9.339, 8.84, 0.033], [6.497, 1.926, 3.12], [9.946, 0.2, 8.844], [5.944, 6.971, 4.884], [10.178, 6.246, 0.321], [4.368, 7.787, 7.391], [0.02, 10.059, 3.777], [6.908, 9.327, 7.048], [2.816, 0.785, 10.375], [3.154, 5.383, 4.79], [5.006, 10.71, 4.428], [9.904, 2.876, 9.346], [0.689, 4.926, 8.946], [8.532, 5.685, 4.061], [3.78, 3.021, 9.876], [0.923, 2.79, 0.664], [8.508, 2.687, 7.32], [3.046, 0.705, 6.445], [5.808, 2.021, 8.97], [9.172, 1.225, 0.356], [3.03, 8.736, 9.288], [1.64, 4.026, 6.793], [1.242, 9.846, 7.671], [2.55, 7.503, 3.053], [1.433, 1.975, 8.489], [7.315, 10.672, 9.244], [2.228, 5.343, 1.677], [10.338, 7.788, 8.947], [5.894, 4.349, 2.426], [8.161, 6.97, 7.64], [3.275, 5.442, 8.689], [4.64, 10.561, 8.219]], "Si": [[1.869, 5.28, 7.835], [9.687, 4.66, 4.791], [2.478, 6.963, 1.499], [10.636, 7.726, 10.548], [10.619, 10.589, 7.364], [5.753, 10.005, 9.338], [9.894, 8.705, 4.149], [5.186, 2.962, 2.89], [7.973, 2.417, 5.748], [8.084, 9.945, 6.11]]}}, "run_times": ["melt and quench on the learned potential PET-MAD-S 1.6 (with VASP's single points, to correct its pressure), 6 runs (100 atoms): 5,000 to 8,466 s each on 4 vCPUs (AMD EPYC).", "r²SCAN+rVV10 relaxation in VASP, 6 runs (100 atoms): 423 to 868 s each on 16 vCPUs (AMD EPYC, Intel Xeon).", "r²SCAN response to a field in VASP, 4 runs (100 atoms): 1,848 to 2,936 s each on 16 vCPUs (AMD EPYC, Intel Xeon).", "r²SCAN+rVV10 force constants in VASP, 4 runs (100 atoms): 443 to 1,547 s each on 16 vCPUs (AMD EPYC, Intel Xeon).", "r²SCAN+rVV10 elastic constants in VASP, 6 runs (100 atoms): 884 to 1,363 s each on 16 vCPUs (AMD EPYC, Intel Xeon).", "HSE06 levels in VASP, 4 runs (100 atoms): 170 to 326 s each on 16 vCPUs (AMD EPYC).", "r²SCAN optical spectrum in VASP, 4 runs (100 atoms): 484 to 953 s each on 16 vCPUs (AMD EPYC).", "r²SCAN response to a field in VASP (again, by damped steps, as the Born charges had missed their sum rule) (100 atoms): 4,369 s on 16 vCPUs (AMD EPYC)."]}